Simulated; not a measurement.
{"formula": "K2CaSnBr6", "space_group": "R3", "property": "relaxed structure and formation energy", "method": {"name": "r²SCAN+rVV10", "program": "dft"}, "notes": ["A learned potential took the relaxation's first steps, and DFT finished it. No distortion of lower symmetry was looked for, except any that an order of spins or orbitals brings, so the crystal may be unstable against one.", "The values with spin–orbit coupling rest on a further run, with no atom moved. All the others leave it out.", "The hull is built from a list of measured and predicted phases of these elements, in the same method. Most of those were relaxed by a learned potential and then loosely by DFT, which in a few left the potential's cell as it was.", "A label such as K1 counts that element's sites, in the structure's order.", "The formation energy is relative to bcc K, fcc Ca, grey Sn and solid Br₂.", "Our list of phases has no other structure of this formula, so none was compared.", "The gap of a halide in r²SCAN+rVV10 is typically 25 to 35% too narrow, by our tests.", "With spin–orbit coupling a gap in r²SCAN+rVV10 is usually too narrow, so it needn't be nearer the real one than the gap without."], "values": {"formation_energy_eV_per_atom": -1.713, "energy_above_hull_meV_per_atom": 45, "cohesive_energy_eV_per_atom": 3.35, "band_gap_eV": 3.63, "gap_is_direct": true, "least_direct_gap_eV": 3.63, "density_g_per_cm3": 3.39, "volume_Å3_per_atom": 35.09, "magnetic_order": "none", "formation_energy_with_spin_orbit_eV_per_atom": -1.707, "band_gap_with_spin_orbit_eV": 3.47, "least_direct_gap_with_spin_orbit_eV": 3.52, "dimensions_of_bonding": 3, "is_polar": true, "nearest_neighbours_Å": {"Ca–Br": 2.86, "Sn–Br": 2.94, "K–Br": 3.23}, "neighbours": {"K1": "6 Br (3 at 3.23 and 3 at 3.40 Å)", "K2": "6 Br (3 at 3.23 and 3 at 3.40 Å)", "Ca": "6 Br (3 at 2.86 and 3 at 2.90 Å) [CaBr₆ octahedron, angles 87 to 96°]", "Sn": "6 Br (3 at 2.94 and 3 at 2.98 Å) [SnBr₆ octahedron, angles 87 to 97°]", "Br1": "1 Ca at 2.86 Å, 1 Sn at 2.98 Å and 2 K at 3.23 and 3.40 Å", "Br2": "1 Ca at 2.90 Å, 1 Sn at 2.94 Å and 2 K at 3.23 and 3.40 Å"}, "lowest_mixture_of_other_formulas": [{"formula": "KCaBr3", "space_group": "Cmcm", "share_of_atoms": 0.5, "formation_energy_eV_per_atom": -2.205, "structure_is_from": "the Materials Project"}, {"formula": "KSn2Br5", "space_group": "I4/mcm", "share_of_atoms": 0.4, "formation_energy_eV_per_atom": -1.143, "structure_is_from": "the Materials Project"}, {"formula": "KBr", "space_group": "Fm-3m", "share_of_atoms": 0.1, "formation_energy_eV_per_atom": -1.979, "structure_is_from": "the Materials Project"}], "energy_above_that_mixture_meV_per_atom": 45}, "structure": {"cell": {"a": 7.894, "c": 19.509}, "sites": [["K", "3a", 0, 0, 0], ["K", "3a", 0, 0, 0.4978], ["Ca", "3a", 0, 0, 0.7162], ["Sn", "3a", 0, 0, 0.2169], ["Br", "9b", 0.0677, 0.7278, 0.7914], ["Br", "9b", 0.0721, 0.3525, 0.2926]], "relaxed_in": "r²SCAN+rVV10", "before_relaxation": {"source": "a calculated one from the Alexandria database", "space_group": "R3", "cell": {"a": 7.975, "c": 20.208}, "sites": [["K", "3a", 0, 0, 0], ["K", "3a", 0, 0, 0.4986], ["Ca", "3a", 0, 0, 0.7133], ["Sn", "3a", 0, 0, 0.2137], ["Br", "9b", 0.0693, 0.7301, 0.7886], ["Br", "9b", 0.0742, 0.3499, 0.2906]]}}, "notes_on_the_results": {"notes": ["Through its 6 Br, Ca shares corners with 6 Sn. Through its 6 Br, Sn shares corners with 6 Ca. That count leaves out K.", "No moments survive from a start with parallel spins.", "The band gap is direct, at the zone-boundary point k = (0, 0, 1.5). The conduction bands are as low at the zone-boundary point k = (0.5, 0, 0.5), to within 0.01 eV. Here k is in the reciprocal axes of the conventional cell."], "on_the_method": {"known_error": "On compounds with a large volume per atom in our tests, it missed measured formation enthalpies by 0.06 eV per atom and volumes by 1.7% on average. Its competing phases and elements may have used any of our builds. Put on one zero, their energies agreed within 0.13 meV per atom in nine of ten, but about one magnetic run in fifty ended in another state."}}, "run_times": {"relaxation_and_ground_state": ["The learned potential PET-MAD, first guess at the structure, which DFT may not use (10 atoms): 11 s on 4 vCPUs (AMD EPYC).", "r²SCAN+rVV10 single point, 2 runs (10 atoms): 6 s (16 k-points) and 13 s (3×3×3 k-mesh, spin-polarised) on 4 vCPUs (Intel Xeon).", "r²SCAN+rVV10 relaxation (10 atoms, 3×3×3 k-mesh, 5 steps): 12 s on 4 vCPUs (Intel Xeon).", "r²SCAN+rVV10 relaxation (10 atoms, 5×5×5 k-mesh, 2 steps): 8 s on 16 vCPUs (Intel Xeon).", "r²SCAN+rVV10 single point with band energies (10 atoms, 3×3×3 k-mesh, bands at 47 k-points): 8 s on 16 vCPUs (Intel Xeon).", "r²SCAN+rVV10 single point with band energies (10 atoms, 3×3×3 k-mesh, bands at 25 k-points): 17 s on 4 vCPUs (Intel Xeon).", "r²SCAN+rVV10+SOC single point with band energies, 2 runs (10 atoms, 16 k-points): 7 s (bands at 7 k-points) and 12 s (with a search for the band edges over many further k-points) on 16 vCPUs (Intel Xeon).", "Together these used 13 vCPU-minutes."]}}